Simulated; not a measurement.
{"formula": "Ge3N4", "space_group": "P31c", "property": "Pockels effect", "method": {"name": "r²SCAN perturbation theory for χ⁽²⁾, the Raman tensors, the Born charges and the vibrations at Γ, in a clamped cell at 0 K and at low optical frequency", "program": "The DFT code, with our own scripts for combining those by Veithen, Gonze and Ghosez's formula", "known_error": "In our tests on ten bulk crystals with gaps over 1.5 eV in r²SCAN, a main entry was typically 16% from the measured one and 0.6 to 1.3 times it, but three or four times off against films of AlN and GaN, and other entries were rougher."}, "notes": ["r is in Voigt's notation, with x along a and z along c. Symmetry gives the entries that aren't listed, and all change sign in the inverted crystal.", "Each largest value is over all polarisations of the light and directions of the field. The field's sense, which isn't given, is the one that makes r positive, and its parts' signs follow that.", "A field E changes the refractive index n by −n³rE/2.", "The remaining notes are on the crystal's structure and ground state.", "The gap in r²SCAN is typically 20 to 30% too narrow, by our tests."], "values": {"largest_r_pm_per_V": 0.54, "largest_n3r_pm_per_V": 5.62, "largest_n3r_over_the_permittivity_along_the_field_pm_per_V": 0.61, "of_the_largest_r": {"light_polarised": "at θ = 64° from z and φ = 60° from x", "field": "at θ = 63° from z and φ = 60° from x", "electrons_part_pm_per_V": 0.5, "ions_part_pm_per_V": 0.03, "clamped_permittivity_along_the_field": 9.19, "vibrations_that_give_most": [{"frequency_cm-1": 299, "part_pm_per_V": -0.08, "kinetic_energy": "69% on N and 31% on Ge"}]}, "r_pm_per_V": {"r11": -0.31, "r13": 0.3, "r51": 0.29, "r33": 0.01}, "electrons_parts_pm_per_V": {"r11": -0.29, "r13": 0.29, "r51": 0.29, "r33": -0.2}, "ions_parts_pm_per_V": {"r11": -0.02, "r13": 0.01, "r51": -0.01, "r33": 0.21}, "refractive_indices_for_light_polarised": {"across c": 2.19, "along c": 2.179}}, "measured": ["Measured on Ge3N4 (Fd-3m): refractive index 2.4 (Brillouin scattering combined with laser ultrasonics)."], "structure": {"cell": {"a": 8.215, "c": 5.94}, "sites": [["Ge", "6c", 0.0823, 0.5115, 0], ["Ge", "6c", 0.0859, 0.8326, 0.2963], ["N", "2a", 0, 0, 0.2972], ["N", "2b", "1/3", "2/3", 0.9391], ["N", "6c", 0.0032, 0.6835, 0.0428], ["N", "6c", 0.0447, 0.3884, 0.2722]], "relaxed_in": "r²SCAN", "starting_structure": "a calculated one from the Materials Project"}, "ground_state": {"method": "r²SCAN", "program": "dft", "energy_above_hull_meV_per_atom": 0, "magnetic_order": "none"}, "notes_on_the_results": {"notes": ["The electrons' response keeps r²SCAN's own gap, which is about 2.8 eV on its k-mesh, though a mesh can miss the band edges. The cell is clamped, as above its acoustic resonances, so the part that a piezoelectric strain adds is left out.", "The product n³r is largest for about the same light and field as r.", "The ratio of n³r to the clamped permittivity along the field is largest for about the same light and field as r."]}, "run_times": {"this_property": ["r²SCAN DFPT Raman tensors and χ⁽²⁾ with their ground state (28 atoms, 36 k-points, 96-point k-mesh for the density and further k-points of its own for the field's response): 3.9 min on 16 vCPUs (AMD EPYC).", "r²SCAN DFPT Γ-point phonons, permittivity and Born charges with their ground state (28 atoms, 80 k-points, 80-point k-mesh for the density and further k-points of its own for the field's response): 2.8 min on 16 vCPUs (AMD EPYC).", "Together these used 1.8 vCPU-hours."]}}